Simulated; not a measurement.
{"formula": "C6H6BrClKNO3S", "space_group": "P2_1/c", "property": "effective masses", "method": {"name": "r²SCAN+rVV10 without spin–orbit coupling or phonons, as the bare bands' conductivity masses, averaged over each edge's carriers at 300 K", "program": "The DFT code and BoltzTraP2 26.3.1"}, "notes": ["The layers lie in the bc plane.", "A carrier's mass is the harmonic mean over directions.", "The distance to the next band is the least at one k-point, among the states within 0.1 eV of the edge.", "A density-of-states mass gives the effective density of states at 300 K, and can lie under the conductivity mass where a band isn't parabolic.", "Values are capped at 50 mₑ. A heavier mass is only rough, and the interpolation's noise can make it far too light.", "Coordinates of k are in the reciprocal axes of the conventional cell.", "The remaining notes are on the crystal's structure and ground state.", "The gap in r²SCAN+rVV10 is typically 20 to 30% too narrow, by our tests."], "caution": "Some of these results are doubtful; see the notes after them.", "structure": {"cell": {"a": 15.489, "b": 9.92, "c": 6.65, "beta": 99.96}, "sites": [["K", "4e", 0.0591, 0.1147, 0.3779], ["C", "4e", 0.266, 0.0569, 0.8823], ["C", "4e", 0.3067, 0.1819, 0.8936], ["C", "4e", 0.3065, 0.5566, 0.3174], ["C", "4e", 0.3896, 0.1944, 0.8419], ["C", "4e", 0.3889, 0.5448, 0.264], ["C", "4e", 0.4298, 0.0807, 0.779], ["O", "4e", 0.0511, 0.7021, 0.8617], ["O", "4e", 0.099, 0.0047, 0.7673], ["O", "4e", 0.1441, 0.1667, 0.047], ["N", "4e", 0.1617, 0.5897, 0.5932], ["H", "4e", 0.0782, 0.6645, 0.7521], ["H", "4e", 0.0971, 0.7416, 0.4381], ["H", "4e", 0.2743, 0.2694, 0.9427], ["H", "4e", 0.2747, 0.6542, 0.3124], ["H", "4e", 0.4221, 0.2086, 0.3504], ["H", "4e", 0.4219, 0.6324, 0.2168], ["S", "4e", 0.1609, 0.0392, 0.951], ["Br", "4e", 0.2452, 0.5649, 0.8394], ["Cl", "4e", 0.4651, 0.5938, 0.7767]], "relaxed_in": "r²SCAN+rVV10", "starting_structure": "a measured one from the Crystallography Open Database"}, "values": {"electron_mass_mₑ": 3.8, "electron_masses_by_direction_mₑ": {"along c": 2.0, "along b": 3.6, "normal to the bc plane": "over 50"}, "electron_mass_within_layers_mₑ": 2.5, "electron_density_of_states_mass_mₑ": 3.3, "effective_density_of_conduction_states_at_300_K_per_cm3": 1.5e+20, "conduction_bottom_at": "Γ", "distance_to_the_next_conduction_band_eV": 0.02, "hole_mass_mₑ": "over 50", "hole_masses_by_direction_mₑ": {"at 12° from the normal to the ab plane": "over 50", "at 12° from a": "over 50", "along b": "over 50"}, "hole_mass_within_layers_mₑ": "over 50", "hole_density_of_states_mass_mₑ": 22, "effective_density_of_valence_states_at_300_K_per_cm3": 2.5e+21, "valence_top_at": "zone-boundary point k = (0.5, 0, −0.5)", "distance_to_the_next_valence_band_eV": 0.0}, "ground_state": {"method": "r²SCAN+rVV10", "program": "dft", "energy_above_hull_meV_per_atom": 347, "magnetic_order": "none"}, "notes_on_the_results": {"notes": ["Electrons, whose edge lies at Γ: 1.98 mₑ along c, 3.57 along b and 99 normal to the bc plane, with a harmonic mean of 3.77. Within the layers the mass runs from 1.98 mₑ along c to 3.57 along b, with a harmonic mean of 2.55. Their density-of-states mass, with all bands and valleys, is 3.34 mₑ. At the edge's own wavevector, the next band lies 0.18 eV higher. Among the states within 0.1 eV of the edge, that vertical distance falls to about 0.02 eV.", "Holes, whose edge lies at the zone-boundary point k = (0.5, 0, −0.5): 57 mₑ at 12° from the normal to the ab plane, 82 at 12° from a and 250 along b, with a harmonic mean of 88. Within the layers the mass runs from 59 mₑ along c to 250 along b, with a harmonic mean of 96. Their density-of-states mass, with all bands and valleys, is 21.6 mₑ. Two bands meet at the edge, to within 5 meV."], "on_the_method": {"known_error": "We have no test on bands as narrow as its electrons' and holes', whose masses depend strongly on the functional, and whose real carriers often hop as small polarons."}}, "run_times": {"this_property": ["r²SCAN+rVV10 single point with band energies, 6 runs (80 atoms, 12 k-points): from 12 s (bands at 2 k-points) to 2.3 min (bands at 320 k-points) on 16 vCPUs (AMD EPYC), summing to 7.1 min.", "BoltzTraP2, band interpolation and Boltzmann transport (80 atoms, 8 bands, 159 irreducible k-points): 3 s on 4 vCPUs (Intel Xeon).", "Together these used 1.9 vCPU-hours."]}}